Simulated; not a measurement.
{"formula": "Mg2Pd3Au3", "space_group": "Pmmm", "property": "optical response and colour of a metal", "method": {"name": "r²SCAN", "program": "dft", "known_error": "In our tests on 21 metals, its reflectance near 633 nm missed the measured one by 4 percentage points in the median, but by 19 to 28 in copper, TiN and AuAl₂, and in an earlier test by 38 in VN."}, "notes": ["The spectrum is that of independent particles, without local fields or spin–orbit coupling. The free electrons' damping isn't calculated, but taken as 0.1 eV. The transitions between bands are smeared by 0.1 eV, and their lifetimes, which would smooth peaks and dips, are left out.", "A reflectance is a flat surface's at normal incidence, and the colour is that of its mirror reflection in daylight. They and ε are means over polarisations. The film is free-standing and has that mean ε, and the sunlight is AM1.5G. The sphere is far smaller than the wavelength, and a value for a range is a mean over photon energy.", "r²SCAN puts the filled d bands of Au too high, so any transitions from them begin too low, in a true metal by some tenths of an eV.", "The lowest plasmon is taken as the first energy at which ε₁ rises through zero with an ε₂ under 2, or under 5 if that zero is sharp."], "values": {"unscreened_plasma_energy_of_free_electrons_eV": 5.45, "least_unscreened_plasma_energy_over_polarisations_eV": 4.94, "polarisation_of_plasmon_and_onset": "along c", "lowest_plasmon_eV": null, "interband_onset_eV": null, "reflectance_percent": {"450 nm": 58, "550 nm": 61, "633 nm": 64, "650 nm": 65}, "permittivity_at_633_nm": {"ε1": -9.6, "ε2": 20}, "interband_ε2": {"0.5 eV": 22, "0.75 eV": 20, "1 eV": 33, "1.25 eV": 37, "1.5 eV": 31, "2 eV": 19, "3 eV": 9.4, "5 eV": 4.8}, "plasmonic_quality_−ε1/ε2_at_633_nm": 0.48, "colour_CIELAB": {"L*": 83, "a*": 0, "b*": 3, "C*": 3}, "sunlight_absorbed_by_an_opaque_piece_percent": 36, "daylight_through_a_10_nm_film_percent": 24, "width_of_hyperbolic_range_eV": 0.0, "absorption_of_a_small_sphere_in_water_um2_per_um3": {"400 to 700 nm": 19, "700 to 1350 nm": 4.2}, "mean_interband_ε2_from_800_to_2500_nm": 29}, "structure": {"cell": {"a": 4.018, "b": 4.077, "c": 7.845}, "sites": [["Mg", "2q", 0, 0, 0.2413], ["Pd", "1b", 0.5, 0, 0], ["Pd", "1d", 0.5, 0, 0.5], ["Pd", "1e", 0, 0.5, 0], ["Au", "1g", 0, 0.5, 0.5], ["Au", "2t", 0.5, 0.5, 0.2455]], "relaxed_in": "r²SCAN", "starting_structure": "a calculated one from the Alexandria database"}, "ground_state": {"method": "r²SCAN", "program": "dft", "energy_above_hull_meV_per_atom": 0, "magnetic_order": "none"}, "notes_on_the_results": {"notes": ["The free electrons' plasma energy is 5.45 eV (5.6 along a, 4.9 along b and 5.8 along c). The plasmon is given for light polarised along c, where the crystal conducts best. That polarisation's ε₁ first rises through zero at 7.65 eV, but with an ε₂ of 2.6 that is too damped to count as a plasmon. With such a loss a zero counts only if its width is under a fifth of its energy, and this one's width is more than that energy. That polarisation has no plasmon up to 24 eV.", "Up to 8 eV, the mean ε₂ of the transitions between bands has a local peak of 39 at 1.2 eV. For light polarised along c, the ε₂ of the transitions between bands is already over 1 at 0.3 eV, the lowest energy that is looked at, so no onset is given.", "The absorption of a small sphere of it in water has no strong, clear peak between 0.5 and 5 eV, but rises to 93 μm² per μm³ by 5 eV. The sphere's plasmon needs ε₁ near −3.5 and a small ε₂.", "From 5.95 eV to 6.80 eV, ε₁ is negative for one polarisation and positive for another, and that is the widest of several such stretches. But to count as hyperbolic it has to be larger in size than ε₂ in both, and no such range is 0.05 eV wide. Within that stretch it comes nearest at 6.24 eV, where ε is −0.45 + 3.9i along a, 0.43 + 4.1i along b and −0.98 + 3.4i along c."]}, "run_times": {"this_property": ["r²SCAN single point with independent-particle optics (8 atoms, 448 k-points, 54 empty bands, k·p interpolation between the k-points): 34 min on 4 vCPUs (AMD EPYC)."]}}